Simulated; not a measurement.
{"formula": "InCrF6", "space_group": "R-3", "property": "band gap", "method": {"name": "HSE06, without phonons or spin–orbit coupling", "program": "dft", "known_error": "In our tests on 44 magnetic insulators of 3d metals, HSE06 missed the measured gap, mostly an edge of absorption, by 0.7 eV on average, and was usually too wide."}, "notes": ["Excitations within a partly filled d shell can absorb light far below this gap.", "HSE06 with spin–orbit coupling isn't set up here for magnets.", "Spin–orbit coupling, which is left out, may change this gap.", "Coordinates of k are in the reciprocal axes of the conventional cell.", "The remaining notes are on the crystal's structure and ground state.", "r²SCAN+U can choose the wrong magnetic order, or give one to a crystal that really has none."], "caution": "The crystal's structure or ground state is in some doubt; see the notes after the results.", "values": {"band_gap_eV": 5.18, "gap_type": "direct", "valence_top_at": "zone-boundary point k = (0, 0.5, 1)", "conduction_bottom_at": "zone-boundary point k = (0, 0.5, 1)", "least_direct_gap_eV": 5.18, "band_gap_with_spin_orbit_eV": null, "sizes_of_the_largest_moments_within_atomic_spheres_μB": {"Cr": 2.44}}, "structure": {"cell": {"a": 5.101, "c": 13.919}, "sites": [["In", "3a", 0, 0, 0], ["Cr", "3b", 0, 0, 0.5], ["F", "18f", 0.0171, 0.3747, 0.2466]], "relaxed_in": "r²SCAN+U (U = 1 eV on Cr)", "starting_structure": "a calculated one, made by putting other elements into a structure from the Materials Project or the Crystallography Open Database and relaxing it with the learned potential PET-OMat"}, "ground_state": {"method": "r²SCAN+U", "program": "dft", "energy_above_hull_meV_per_atom": 0, "band_gap_eV": 3.53, "magnetic_order": "ferromagnetic", "kind_of_order_is_decided_in_this_method": false}, "notes_on_the_results": {"notes": ["Both edges belong to the majority spin.", "The remaining notes are on the crystal's structure and ground state.", "The magnetic order is undecided, since the lowest states are too close to rank with confidence.", "The gap depends on the order: in r²SCAN+U and on the same k-points, another state, with opposed spins and no net moment, has a gap that is 0.21 eV wider."]}, "run_times": {"this_property": ["HSE06 single point (8 atoms, 4×4×4 k-mesh, spin-polarised): 12 s on 16 vCPUs (AMD EPYC)."]}}